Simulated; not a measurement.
{"step": "Al(N(CH3)2)3* → Al(N(CH3)2)2* + N(CH3)2*", "covered_by": "acac*, 4 in the cell, or 2.4 a nm²", "abbreviations": {"acac": "acetylacetonate, C5H7O2"}, "face": "NiAl(110)", "about": "Part of a network of reactions for the thermal atomic layer deposition of NiAl on itself. The slab was cut from the crystal at rev-vdW-DF2's lattice (a = 2.881 Å), and is 6.2 Å thick, with its lowest 50% of atoms held and Al and Ni outermost. In rev-vdW-DF2 it had the lowest surface energy of 8 endings of 5 low-index faces that aren't polar, each in its smallest cell, at chemical potentials midway between those of the film's equilibria with its two neighbouring solids. In rev-vdW-DF2's tests of this slab with Cl, CO and an adatom, a finer k-mesh than the energies' moved an energy of adsorption by up to 0.02 eV (1.2%), a wider cell (where the site was the same) by 0.01 eV (1.1%), and more held layers by 0.04 eV (2.9%), where the percentages are of those energies' mean size.", "method": "Plane-wave PAW DFT in our DFT code. rev-vdW-DF2 made the structures and vibrations, from starts that learned potentials proposed, and r²SCAN+rVV10, optB88-vdW and RPBE are single points on those structures. optB88-vdW is close kin to rev-vdW-DF2, so their agreement shows little. RPBE has no dispersion, so it binds large fragments too weakly, to the slab and to each other. A star marks what is adsorbed. Energies are electronic, with no zero-point energy unless they say so. PET-MAD ran with D3 dispersion. The slab is Al56Ni56, with its lowest 56 atoms held, in a cell of 1.64 nm² by 25 Å, with a dipole correction. Its k-mesh is 2×2 shifted for structures and 3×3 for energies, which are extrapolated from a Gaussian smearing of 0.2 eV. Each energy had a search for lower electronic states. rev-vdW-DF2's also tested for a magnet, and the other methods have spin only where it found one. In a bond or a structure the slab's atoms are marked (s) and the layer's (l), and z is from the slab's highest atom under the layer alone. Atoms count as bonded within 1.22 times the sum of their covalent radii plus 0.1 Å, and hollows of different stacking aren't told apart. Wavenumbers are with the slab held still, so by the reduced mass the stretch of a bond to one of its atoms is too low, by up to about half where that atom is much the lighter. The layer is held still too, so the stretch of a heavy atom's bond to one of its light atoms can be several times too low. The layer's copies are spectators, and whatever the equation names is added to them. Every structure has that same count, which stay whole on the slab but are arranged anew, and its energy is taken against the layer alone, as its own search arranged it, which needn't be the lowest way. What is added can squeeze the spectators into the rest of a small cell, which can cost more than on a wide face at this coverage. Only a metal atom that is added, bare or in a complex, may bond to spectators, and not if one of its ligands is their like. Any other bond to one counts as another species, and so as another step. Whether such a layer would form, or last at a process's temperature, isn't tested here. Each reactant and product is at its lowest found, in a cell of its own with the whole layer. But Al(N(CH3)2)3* was sought by landing the free molecule, so a lower form may lie behind a barrier. A path may pass through such a form, and the values still count from the given one.", "the_layer_alone_in_rev-vdW-DF2": {"copies_by_their_bonds": {"O to 1 Al (×2)": 4}}, "search": "The learned potential PET-MAD began 18 scans and 40 guesses with the bonds half made, tried tops in 112 further arrangements of the spectators, and refined the lowest. DFT tried 3 of its lowest paths, and a lower one may exist. Moves between sites, of the spectators too, are taken to be faster than the step.", "known_errors": ["Against 15 barriers of small molecules on Ru, Rh, Ir and NiAl, derived from measurements (three are those of functionals that match molecular beams, one of them RPBE), the mean absolute error was 0.41 eV (46% of the mean size) in rev-vdW-DF2, 0.50 (55%) in r²SCAN+rVV10, 0.35 (39%) in optB88-vdW and 0.16 (18%) in RPBE. On average rev-vdW-DF2 put the 7 from the gas 0.56 eV (77%) too low, the 5 splittings on the surface 0.29 eV (31%) too low and the 3 recombinations 0.28 eV (22%) too high. In rev-vdW-DF2, 29 differences between them of over 0.2 eV (0.87 on average) were 58% off, and 86% had the right sign. So rev-vdW-DF2 missed our pass mark (0.2 eV and 25%, with differences under 50% off and 85% right in sign). RPBE met it. Trends between faces are barely tested. No measured case had a halogen, a precursor or a large ligand, or was on Mo or a silicide.", "In all 26 whole reactions that were checked against tabulated enthalpies (of metal halides, carbonyls and RuO₄), all four methods put the way from the gaseous precursor to the film too far uphill, by a mean 1.6 to 1.9 eV a molecule (47% to 57% of the mean size). Their spread doesn't show this error, and how it's shared among the steps is unknown.", "That check is of clean faces. Among spectators only two values were checked, water's binding among O on Ru and CO's barrier to burning among O on Rh (with 0.44 of a layer, against the measured 0.5), and the mean absolute error was 0.18 eV (20% of the mean size) in rev-vdW-DF2, 0.33 (37%) in r²SCAN+rVV10, 0.18 (21%) in optB88-vdW and 0.27 (30%) in RPBE. These are too few for a pass.", "A lower arrangement may exist. A fragment that is no step's reactant has seldom had such a start.", "Of 161 random states and tops on covered faces, a search twice as long from another seed found one lower by over 0.1 eV for 29 (18%), by 1.12 eV at most, and only a higher one for 25. It found one for 1 of the 2 that had none.", "In 14 random cases with no spin in the narrower cells, VASP's r²SCAN+rVV10 gave the saddles' heights over their two ends within 0.008 eV of this program's on average (1.0% of their mean size), and 0.04 eV at worst."], "outcome": "The top is a saddle that was converged on DFT's forces, with a negative curvature along its mode. DFT relaxations from its two sides gave the structures before and after it. Those could stop at 0.05 eV/Å, so either may be a shelf and no true minimum.", "top_above_the_reactants_eV": {"covered": {"rev-vdW-DF2": 0.87, "r²SCAN+rVV10": 0.84, "optB88-vdW": 0.82, "RPBE": 0.76, "range": "0.11 eV, 13% of their mean size (0.05 eV without RPBE)"}, "clean": {"rev-vdW-DF2": 0.69, "r²SCAN+rVV10": 0.75, "optB88-vdW": 0.71, "RPBE": 0.64}}, "top_above_the_free_molecule_eV": {"covered": {"rev-vdW-DF2": 0.3, "r²SCAN+rVV10": -0.14, "optB88-vdW": 0.14, "RPBE": 4.58, "range": "4.72 eV, 366% of their mean size (0.44 eV without RPBE)", "signs": "differ"}, "clean": {"rev-vdW-DF2": -1.88, "r²SCAN+rVV10": -2.01, "optB88-vdW": -1.98, "RPBE": -0.11}}, "rise_of_the_top_from_the_clean_face_eV": {"rev-vdW-DF2": 2.18, "r²SCAN+rVV10": 1.88, "optB88-vdW": 2.12, "RPBE": 4.69, "range": "2.81 eV, 103% of their mean size (0.30 eV without RPBE)", "signs": "agree"}, "entrance": {"about": "A rough estimate of what it costs to get through the layer. PET-MAD pressed the molecule through the layer onto the slab and lifted it off in several ways, and DFT relaxed only the highest point of the lowest one or two, with the height of its centre held and springs that keep its bonds from stretching far, which can raise it. A point whose layer then moved by over 0.8 Å is passed over, so the easiest way in may be lower. It lay 2.1 Å from the slab. That is no saddle, it includes any rearranging of the layer, and the factor has no entropy. The layer moved by up to 0.6 Å in that relaxation, so a point further in may lie higher.", "above_the_free_molecule_eV": {"rev-vdW-DF2": 0.27, "r²SCAN+rVV10": 0.02, "optB88-vdW": 0.08, "RPBE": 4.0, "range": "3.98 eV, 364% of their mean size (0.25 eV without RPBE)", "signs": "too near zero to tell"}, "°C": [200, 300, 400], "log10_Boltzmann_factor": {"rev-vdW-DF2": [-2.9, -2.4, -2.0], "r²SCAN+rVV10": [-0.3, -0.2, -0.2], "optB88-vdW": [-0.8, -0.7, -0.6], "RPBE": [-42.6, -35.2, -29.9], "range": [42.3, 35.0, 29.7], "range_without_RPBE": [2.6, 2.2, 1.8]}}, "rates": {"about": "By transition-state theory, at kT/h over the highest in free energy of the top and the two sides, with no tunnelling, diffusion or count of equivalent paths. Where two fragments meet, a constant is per site, and is to be multiplied by both coverages. The adsorbate's atoms vibrate harmonically on a rigid slab, with imaginary modes and those under 50 cm⁻¹ raised to that, which understates the entropy of what is loosely bound. They leave out the layer's own vibrations and the entropy of its arrangements. The products apart have no energy here, so no rise to them is counted.", "°C": [200, 300, 400], "forward": {"rev-vdW-DF2_zero_point_change_to_the_top_eV": -0.05, "rev-vdW-DF2_prefactor_over_the_top_at_300_°C_per_s": "5.0e+12", "log10_rate_constant_per_s": {"rev-vdW-DF2": [3.9, 5.5, 6.6], "r²SCAN+rVV10": [4.2, 5.7, 6.8], "optB88-vdW": [4.4, 5.9, 6.9], "RPBE": [5.1, 6.5, 7.4], "range": [1.2, 1.0, 0.8], "range_without_RPBE": [0.5, 0.4, 0.3]}}, "from_the_gas": {"about": "Of an ideal gas that is trapped at every collision, and then either leaves or takes this step, on 15 sites a nm². It assumes a free way to where the path begins, which may be a ready hole in the layer, so the real chance may be orders of magnitude lower, as by the entrance's factor.", "collisions_per_site_and_s_at_10_Pa": [6400.0, 5800.0, 5400.0], "log10_chance_per_collision_if_the_way_in_is_free": {"rev-vdW-DF2": [-12.0, -11.3, -10.8], "r²SCAN+rVV10": [-7.4, -7.5, -7.5], "optB88-vdW": [-10.3, -9.9, -9.6], "RPBE": [-57.6, -49.0, -42.8], "range": [50.2, 41.5, 35.3], "range_without_RPBE": [4.6, 3.8, 3.3]}}}, "in_rev-vdW-DF2": {"apart": {"Al(N(CH3)2)3*": "Al to 2 Al and 1 Ni; N to 1 Al (×2)"}, "along_the_path": {"before": {"eV_against_the_top_on_the_structures_mesh": -0.73, "parting_Al1–N15_Å": 2.0, "bonded": "Al to 2 Al and 1 Ni; N to 1 Al (×2)"}, "top": {"eV_against_the_top_on_the_structures_mesh": 0.0, "parting_Al1–N15_Å": 3.14, "bonded": "Al to 2 Al and 1 Ni; N to 1 Al (×2)"}, "after": {"eV_against_the_top_on_the_structures_mesh": -0.14, "parting_Al1–N15_Å": 3.61, "bonded": "Al to 2 Al and 1 Ni; N to 1 Al; N to 1 Al and 1 Ni"}}, "at_the_top": {"bonds_to_the_slab_Å": {"Al1–Ni(s)": [2.28], "Al1–Al(s)": [2.77, 3.01], "N6–Al(s)": [2.11], "N15–Al(s)": [1.9]}, "own_bonds_Å": {"Al1–N6": 1.94, "C2–N6": 1.47, "N6–C7": 1.47, "C11–N15": 1.45, "N15–C16": 1.45, "Al1–N24": 1.82, "C20–N24": 1.44, "N24–C25": 1.45}, "bader_charge_e": -0.45, "bader_charges_e": {"Al1": 2.02, "C2": 0.3, "N6": -1.49, "C7": 0.29, "C11": 0.32, "N15": -1.32, "C16": 0.33, "C20": 0.35, "N24": -1.39, "C25": 0.35}, "work_function_eV": {"the_layer_alone": 3.18, "with_it": 2.85}, "wavenumbers_cm-1": "71i 101 105 108 118 133 138 161 175 189 208 214 219 231 242 248 269 271 279 306 313 326 330 339 391 396 448 502 532 626 913 934 982 1036 1038 1061 1064 1078 1090 1099 1110 1136 1140 1141 1167 1210 1215 1252 1366 1372 1387 1390 1392 1401 1405 1412 1414 1421 1423 1427 1429 1435 1443 1452 1457 1469 2816 2822 2846 2849 2851 2859 2868 2884 2900 2905 2918 2952 2967 2967 2975 2997 3019 3032", "to_the_nearest_spectators_Å": ["H5–H(l) 2.05", "C20–H(l) 2.47", "Al1–H(l) 2.73"], "structure_Å": "Al1 0.00 0.00 1.82; C2 0.92 -2.73 2.73; H3 1.91 -2.58 2.28; H4 0.95 -2.50 3.81; H5 0.68 -3.80 2.60; N6 -0.09 -1.93 2.02; C7 -1.41 -2.38 2.47; H8 -1.60 -3.43 2.16; H9 -2.21 -1.77 2.04; H10 -1.48 -2.35 3.58; C11 -2.40 2.90 2.56; H12 -1.81 2.69 3.47; H13 -3.35 3.38 2.88; H14 -1.85 3.64 1.95; N15 -2.65 1.68 1.81; C16 -3.21 0.69 2.71; H17 -4.01 1.13 3.32; H18 -2.45 0.30 3.42; H19 -3.63 -0.17 2.15; C20 0.75 2.00 3.70; H21 0.97 2.51 2.74; H22 0.07 2.65 4.29; H23 1.71 1.94 4.27; N24 0.18 0.69 3.49; C25 -0.13 0.07 4.75; H26 -0.86 0.67 5.33; H27 -0.57 -0.93 4.61; H28 0.77 -0.04 5.39; Al(s) 0.29 -2.02 -0.05; Al(s) -1.99 1.40 0.05; Ni(s) 0.32 0.56 -0.37; H(l) -0.41 -5.54 2.57; H(l) 1.72 4.18 4.36; H(l) 2.08 -0.39 3.54"}}, "notes": ["In RPBE the reactant lies above the free molecule at this structure, so barriers and rates from that state mean little there."], "run_times": ["a search for a fragment's layers with the learned potential PET-MAD (224 atoms): 5,037 s on 16 vCPUs (AMD EPYC).", "anneals by molecular dynamics, and relaxations with a learned potential, and not DFT (168 atoms): 86 s on one shared H100.", "relaxations with a learned potential, and not DFT (168 atoms): 3 s on one shared H100.", "rev-vdW-DF2 relaxation of a slab in our DFT code, 4 runs (168 atoms): 335 to 505 s each on 16 vCPUs (AMD EPYC).", "rev-vdW-DF2 single point on a slab in our DFT code, with a search for lower electronic states, 4 runs (168 to 196 atoms): 97 to 1,353 s each on 16 vCPUs (AMD EPYC, Intel Xeon).", "a search for a fragment's poses with the learned potential PET-MAD (140 atoms): 2,565 s on 16 vCPUs (AMD EPYC).", "a search for a step's saddles with the learned potential PET-MAD, 2 runs (140 to 196 atoms): 1,501 to 5,242 s each on 16 vCPUs (AMD EPYC, Intel Xeon).", "a search for a fragment's poses among spectators with the learned potential PET-MAD (196 atoms): 3,585 s on 16 vCPUs (Intel Xeon).", "rev-vdW-DF2 search for a saddle and its ends in our DFT code, with the learned potential PET-MAD choosing the steps (196 atoms): 6,747 s on 16 vCPUs (Intel Xeon).", "r²SCAN+rVV10 single point on a slab in our DFT code, with a search for lower electronic states, 2 runs (168 to 196 atoms): 484 to 974 s each on 16 vCPUs (Intel Xeon).", "optB88-vdW single point on a slab in our DFT code, with a search for lower electronic states, 2 runs (168 to 196 atoms): 78 to 328 s each on 16 vCPUs (AMD EPYC, Intel Xeon).", "RPBE single point on a slab in our DFT code, with a search for lower electronic states, 2 runs (168 to 196 atoms): 62 to 75 s each on 16 vCPUs (AMD EPYC).", "rev-vdW-DF2 force constants of an adsorbate by finite differences in our DFT code, 5 runs (196 atoms): 798 to 1,460 s each on 16 vCPUs (AMD EPYC, Intel Xeon)."]}